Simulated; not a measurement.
{"formula": "C16H18ClNO3", "space_group": "P-1", "property": "spin–orbit splittings at the band edges", "method": {"name": "r²SCAN with spin–orbit coupling", "program": "dft", "known_error": "In our tests on 11 semiconductors with no atom heavier than tellurium, r²SCAN's split-off energies were typically 5% under the measured ones (in Carrier and Wei, arXiv:cond-mat/0403409), while its gaps are usually too narrow, and its spin splittings have had only one test against measurement (Sakano et al., arXiv:1205.3005)."}, "notes": ["The bands, and so the gap, were made self-consistent with spin–orbit coupling, with no atom moved.", "The crystal has an inversion, which with time reversal keeps every level twofold, so no band's spins are split.", "Coordinates of k are in the reciprocal axes of the conventional cell."], "caution": "The crystal's structure or ground state is in some doubt; see the notes after the results.", "structure": {"cell": {"a": 4.806, "b": 8.511, "c": 18.234, "alpha": 87.01, "beta": 87.04, "gamma": 81.01}, "sites": [["C", "2i", -0.0002, 0.2587, 0.3182], ["C", "2i", 0.0058, 0.0517, 0.1045], ["C", "2i", 0.0593, 0.1869, 0.6202], ["C", "2i", 0.1725, 0.2702, 0.2574], ["C", "2i", 0.1932, 0.9657, 0.8399], ["C", "2i", 0.1933, 0.6802, 0.9174], ["C", "2i", 0.2421, 0.6311, 0.6593], ["C", "2i", 0.2768, 0.5734, 0.3887], ["C", "2i", 0.2977, 0.1076, 0.5716], ["C", "2i", 0.344, 0.4917, 0.7008], ["C", "2i", 0.3719, 0.4341, 0.4304], ["C", "2i", 0.39, 0.6646, 0.5931], ["C", "2i", 0.3973, 0.8358, 0.822], ["C", "2i", 0.3973, 0.6917, 0.8622], ["C", "2i", 0.3978, 0.1414, 0.2417], ["C", "2i", 0.4187, 0.6101, 0.3225], ["H", "2i", 0.0485, 0.1523, 0.3537], ["H", "2i", 0.11, 0.885, 0.3702], ["H", "2i", 0.0779, 0.3384, 0.8724], ["H", "2i", 0.1336, 0.2116, 0.6734], ["H", "2i", 0.1541, 0.207, 0.0263], ["H", "2i", 0.1439, 0.3758, 0.2211], ["H", "2i", 0.1734, 0.9575, 0.088], ["H", "2i", 0.1897, 0.0787, 0.8097], ["H", "2i", 0.1816, 0.5718, 0.9504], ["H", "2i", 0.2382, 0.6671, 0.1305], ["H", "2i", 0.222, 0.079, 0.5191], ["H", "2i", 0.2318, 0.4613, 0.7514], ["H", "2i", 0.2562, 0.4092, 0.4812], ["H", "2i", 0.3118, 0.7702, 0.5599], ["H", "2i", 0.3468, 0.7171, 0.2898], ["H", "2i", 0.4, -0.0007, 0.5995], ["H", "2i", 0.4553, 0.1863, 0.5605], ["H", "2i", 0.4479, 0.4124, 0.1485], ["O", "2i", 0.0493, 0.6653, 0.4177], ["O", "2i", 0.0821, 0.6299, 0.1588], ["O", "2i", 0.4335, 0.0126, 0.277], ["N", "2i", -0.0014, 0.8066, 0.9318], ["Cl", "2i", 0.4245, 0.2612, 0.9449]], "relaxed_in": "r²SCAN+rVV10", "starting_structure": "a measured one from the Crystallography Open Database"}, "values": {"r²SCAN_gap_without_the_coupling_eV": 1.37, "r²SCAN_gap_with_the_coupling_eV": 1.37, "valence_top_at": "zone-boundary point k = (0.5, 0.5, 0.5)", "conduction_bottom_at": "zone-boundary point k = (0, 0.5, 0)", "valence_spin_splitting_meV": 0, "valence_spin_splitting_coefficient_α_eV_Å": 0, "conduction_spin_splitting_meV": 0, "conduction_spin_splitting_coefficient_α_eV_Å": 0}, "ground_state": {"method": "r²SCAN+rVV10", "program": "dft", "energy_above_hull_meV_per_atom": 194, "magnetic_order": "none"}, "notes_on_the_results": {"notes": ["Without the coupling, neither edge is a threefold level that lies clear of the other bands, so no split-off energy is given.", "The remaining notes are on the crystal's structure and ground state.", "In our tests on crystals of molecules, so narrow a gap in r²SCAN+rVV10 was typically 25 to 40% narrower than HSE06's, which may itself be too narrow."]}, "run_times": {"this_property": ["r²SCAN single point, 2 runs (78 atoms): 17 s (18 k-points) and 38 s (56 k-points) on 16 vCPUs (Intel Xeon).", "r²SCAN single point with band energies, 2 runs (78 atoms, 18 k-points): 26 s (bands at 30 k-points) and 31 s (bands at 73 k-points) on 16 vCPUs (Intel Xeon).", "r²SCAN+SOC single point with band energies (78 atoms, 18 k-points, with a search for the band edges over many further k-points): 47 s on 16 vCPUs (Intel Xeon).", "Together these used 42 vCPU-minutes."]}}